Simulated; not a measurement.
{"formula": "NbNi9Ga2", "space_group": "P4/mmm", "property": "electric field gradients and quadrupole couplings", "method": {"name": "r²SCAN", "program": "our DFT code", "known_error": "In our tests on 74 crystals, none a known magnet or with a U, 83 quadrupole couplings lay typically 10% from the measured ones, but small ones can be far off, and in four salts with nearly degenerate d orbitals Fe's Mössbauer splittings were mostly 1.6 to 3 times too large."}, "notes": ["The gradients are for atoms at rest. Vzz is the tensor's principal value of largest size. A coupling is the size of eQVzz/h, for the isotope's tabulated quadrupole moment Q (Stone, IAEA, INDC(NDS)-0833, 2021). A site's number counts its element's sites in the structure's order.", "The gradient at Ni1, Ni2, Ni3 and Ni4 is less sure than the known error says. In our repeats of gradients over 0.3 × 10²¹ V/m² that passed our other checks, our DFT code's and VASP's sizes differed by over a quarter at 17 of 48 sites of Ni and 12 of 44 of Ir, against 4% of all others.", "The gradients are those of the magnetic state, whose order, uneven filling of the orbitals or slight distortion can give a site a gradient or an asymmetry that the structure's symmetry forbids. Where it makes a site's atoms differ, the largest is given. An NQR line leaves out the hyperfine field of that order, which would split it."], "caution": "Some of these results are doubtful; see the notes after them.", "values": {"sites": {"Nb": {"Vzz_1e21_V_per_m2": 1.92, "asymmetry": 0.0, "isotope": "93Nb", "quadrupole_coupling_size_MHz": 14.8, "highest_NQR_line_MHz": 2.47}, "Ni1": {"Vzz_1e21_V_per_m2": -4.07, "asymmetry": 0.0, "isotope": "61Ni", "quadrupole_coupling_size_MHz": 15.9, "highest_NQR_line_MHz": 7.96}, "Ni2": {"Vzz_1e21_V_per_m2": -2.58, "asymmetry": 0.25, "isotope": "61Ni", "quadrupole_coupling_size_MHz": 10.1, "highest_NQR_line_MHz": 5.11}, "Ni3": {"Vzz_1e21_V_per_m2": -2.45, "asymmetry": 0.0, "isotope": "61Ni", "quadrupole_coupling_size_MHz": 9.58, "highest_NQR_line_MHz": 4.79}, "Ni4": {"Vzz_1e21_V_per_m2": -3.15, "asymmetry": 0.04, "isotope": "61Ni", "quadrupole_coupling_size_MHz": 12.3, "highest_NQR_line_MHz": 6.17}, "Ga": {"Vzz_1e21_V_per_m2": 0.27, "asymmetry": 0.0, "Vzz_axis": "along c", "isotope": "69Ga", "quadrupole_coupling_size_MHz": 1.14, "highest_NQR_line_MHz": 0.568}}}, "structure": {"cell": {"a": 3.589, "c": 10.591}, "sites": [["Nb", "1a", 0, 0, 0], ["Ni", "1c", 0.5, 0.5, 0], ["Ni", "2e", 0, 0.5, 0.5], ["Ni", "2h", 0.5, 0.5, 0.3365], ["Ni", "4i", 0, 0.5, 0.1711], ["Ga", "2g", 0, 0, 0.3385]], "relaxed_in": "r²SCAN", "starting_structure": "a calculated one, made by putting other elements into a structure from the Materials Project or the Crystallography Open Database and relaxing it with the learned potential PET-OMat"}, "ground_state": {"method": "r²SCAN", "program": "our DFT code", "energy_above_hull_meV_per_atom": 0, "magnetic_order": "ferromagnetic", "kind_of_order_is_decided_in_this_method": false}, "notes_on_the_results": {"notes": ["At Ga, a coarser mesh of k-points changes the gradient by 6%.", "By Löwdin's projections, Ga's p orbital along the axis of Vzz holds 0.88 electrons, and the two across it 0.88 each on average. These counts move charge from anions to cations, so they compare only between sites with like neighbours, and to about 0.03 electron. In our tests an imbalance of under 0.2 electron followed the gradient poorly.", "At Nb, Ni1, Ni2, Ni3 and Ni4, a coarser mesh of k-points may change the gradient by up to a quarter, or by 0.04 × 10²¹ V/m² where it is small.", "The remaining notes are on the crystal's structure and ground state.", "The magnetic order is undecided, since the lowest states are too close to rank with confidence. DFT often gives a metal weak moments that the real one lacks, so this one's may not be real."]}, "run_times": {"this_property": ["Our DFT code, r²SCAN single point with electric field gradients, 2 runs (12 atoms, spin-polarised): 36 s (726 k-points) and 55 s (1,296 k-points) on 16 vCPUs (AMD EPYC).", "Our DFT code, r²SCAN single point (12 atoms, 784 k-points, spin-polarised): 48 s on 16 vCPUs (AMD EPYC).", "Together these used 37 vCPU-minutes."]}}